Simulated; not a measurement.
{"formula": "Nb6VMo5", "space_group": "Immm", "property": "orbital make-up of the electronic states", "method": {"name": "r²SCAN, with Löwdin's projections of the states", "program": "our DFT code", "known_error": "In our tests on 61 crystals, our DFT code and VASP agreed within 0.05 eV on a centre and 1 point on a share nine times in ten, but another choice of orbitals often changes a share by 10 to 60% of itself, and typically moves a centre by 0.1 eV, or by 0.3 for an early metal's d and 0.7 for a metal's p."}, "notes": ["Our DFT code projects the states on free atoms' orbitals, made orthogonal by Löwdin's method, and our own script averages over energy, so counts and shares are approximate.", "A shell's centre is the mean energy of the middle 80% of its filled states, over all its element's atoms, and its marks are the means around their 10% and 90% points. Its count includes its share of the bonds, so a formally empty shell has one too.", "Energies are from the Fermi level, and states are counted down to −17 eV. A shell may have gaps between its marks, so its centre is a mean and needn't be a level. Weight in a distant band can pull a mark far out, and the centre too.", "Densities of states are of both spins, and are converged to about 5%, except beside narrow peaks and in dips. Those at the Fermi level are averaged over about 0.1 eV, so beside a steep edge they take in its tail.", "The rest of the states lies in shells that aren't named, such as most elements' outer s, or in no orbital, as between the atoms. Most metals' empty p shells aren't projected on, so their neighbours' counts and shares take in part of that weight.", "The remaining notes are on the crystal's structure and ground state.", "r²SCAN can give a metal moments that are too large, or that the real one lacks, and can choose the wrong order."], "caution": "The crystal's structure or ground state is in some doubt; see the notes after the results.", "values": {"filled_shells": {"Nb 4d": {"electrons_per_atom": 4.2, "centre_eV": -2.08, "lower_mark_eV": -3.8, "upper_mark_eV": -0.6}, "V 3d": {"electrons_per_atom": 3.8, "centre_eV": -1.45, "lower_mark_eV": -3.1, "upper_mark_eV": -0.3}, "Mo 4d": {"electrons_per_atom": 5.3, "centre_eV": -2.01, "lower_mark_eV": -3.7, "upper_mark_eV": -0.6}}, "states_at_the_fermi_level_per_eV_per_atom": 0.64, "mean_states_per_eV_per_atom_in_ranges_from_the_fermi_level": {"−1.5 to 0 eV": 1.25, "−0.3 to 0 eV": 0.77, "0 to 0.3 eV": 0.62, "0 to 1.5 eV": 0.53}, "shares_at_the_fermi_level_percent": {"Mo 4d": 35, "Nb 4d": 35, "V 3d": 12, "the rest": 18}, "states_at_the_fermi_level_per_eV_per_atom_of_its_element": {"Nb 4d": 0.45, "V 3d": 0.91, "Mo 4d": 0.54}}, "structure": {"cell": {"a": 4.545, "b": 6.422, "c": 13.662}, "sites": [["Nb", "4g", 0, 0.2516, 0], ["Nb", "8l", 0, 0.2492, 0.3325], ["V", "2b", 0, 0.5, 0.5], ["Mo", "2c", 0.5, 0.5, 0], ["Mo", "4i", 0, 0, 0.164], ["Mo", "4j", 0.5, 0, 0.3329]], "relaxed_in": "r²SCAN", "starting_structure": "a calculated one from the Alexandria database"}, "ground_state": {"method": "r²SCAN", "program": "our DFT code", "energy_above_hull_meV_per_atom": 15, "magnetic_order": "antiferromagnetic"}, "notes_on_the_results": {"notes": ["Within 1.5 eV of the Fermi level the density of states, per eV and atom and averaged over about 0.1 eV, is highest (1.77) at −0.75 eV. It stays above half of that from −2.38 to −0.23 eV, which reaches beyond those 1.5 eV. Within 1.5 eV of the Fermi level it is lowest (0.41) at +1.20 eV.", "The remaining notes are on the crystal's structure and ground state.", "In its magnetic order, a distortion strains the crystal by up to 0.3%, which is averaged out in the structure that is given."]}, "run_times": {"this_property": ["Our DFT code, r²SCAN single point with density of states (24 atoms, 8×8×8 k-mesh, 15×15×15 k-mesh for the density of states, spin-polarised): 18 min on 16 vCPUs (Intel Xeon)."]}}